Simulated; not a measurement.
{"material": "amorphous Al₀.₈Ta₀.₂O₁.₀₃N₀.₄₄ on 4H-SiC", "family": "amorphous insulators on GaN and silicon carbide", "design": {"channel": "4H-SiC", "host": "Al", "guest": "Ta", "share": 0.2, "nitrogen": 0.3}, "what": "one periodic stack of amorphous Al₀.₈Ta₀.₂O₁.₀₃N₀.₄₄ and 4H-SiC(0001), with two interfaces", "formula": "Al36Ta9C120H24N23O54Si120", "method": "Quenched from the melt with the learned potential PET-MAD, and partly relaxed in r²SCAN with the channel's inner planes held. The barriers use this stack's line-up, HSE06 edges for the channel, and dielectric-dependent PBE0 edges for the vibrating glass. The channel is two mirrored halves, whose backs are capped with hydrogen and face each other across a gap.", "check_against_measurements": {"summary": "Barriers for holes were compared with 18 photoemission values from three groups, mostly of simple oxides on GaN. A change of insulator within one group's values was 0.63 eV off, against 1.03 eV for predicting no change, but among the metal oxides alone it was hardly better than predicting no change. Barriers for electrons failed the same check (1.6 eV off, no better than no change), and oxynitrides, the interface's own dipole and the other properties are unchecked.", "properties": {"barrier for holes": {"bar": "missed, with an error in a change of 0.63 eV, where 0.5 was allowed and predicting no change gives 1.03", "least_change_taken_as_resolved": "0.65 eV"}}, "failed": {"barrier for electrons": "an error in a change of 1.63 eV, against a bar of 0.50 and 1.60 for predicting no change"}}, "known_limit": "Against 12 measured cases on GaN and SiC, ten of this method's conduction edges were within about 0.8 eV, as often high as low. MgO's was about 3 eV too low, and that of an oxide of Al and Ti 1.5 eV too high. So a change in the barrier for electrons between insulators was no better than predicting none.", "caveats": ["By our own rule, a cell is partly crystallised if its cations' strongest Bragg peak is over half a perfect crystal's. Glassy ones have 0.15 to 0.4 of it, and some lie between.", "The hybrid's gaps of these glasses can miss those of real films by about 2 eV either way. Silica's is 9.9 eV against a measured 8.9 (Afanas'ev and Stesmans, 2000), and MgO's barriers on GaN are 2.3 eV for holes and 0.1 for electrons, against a measured 1.2 and 2.8 (Supardan and colleagues, 2019)."], "against_photoemission": "This very pair wasn't compared. In the check's Al₂O₃ on 4H-SiC, the insulator's conduction edge over the channel's valence edge is 0.82 eV below one group's measured value, and the barrier for holes is 0.71 eV above one group's measured value. Nitrogen moves the valence edge, and this design may miss by another amount.", "quench_ps": 13.8, "partly_crystallised": false, "strongest_bragg_peak_of_the_cations": 0.27, "barriers_ev": {"electrons": 0.113, "holes": 1.858}, "r2scan_gap_at_one_k_point_ev": 1.76, "largest_force_left_ev_angstrom": 0.11, "structure_from_learned_potential": {"lattice_angstrom": [[9.228, 5.328, 0.0], [-9.228, 5.328, 0.0], [0.0, 0.0, 45.357]], "sites_fractional": [["Si", 0.9999, 0.5024, 0.6054], ["Si", 0.1662, 0.8312, 0.6065], ["Si", 0.0032, 0.007, 0.603], ["Si", 0.1704, 0.3405, 0.6037], ["Si", 0.3418, 0.674, 0.6056], ["Si", 0.3309, 0.1697, 0.606], ["Si", 0.5015, 0.5044, 0.6049], ["Si", 0.6698, 0.8392, 0.6029], ["Si", 0.5055, 0.0097, 0.6052], ["Si", 0.6641, 0.3398, 0.6056], ["Si", 0.8367, 0.6713, 0.6028], ["Si", 0.8318, 0.1726, 0.6046], ["C", 0.1697, 0.6676, 0.5921], ["C", 0.3317, 0.0004, 0.5922], ["C", 0.1676, 0.172, 0.5898], ["C", 0.338, 0.508, 0.5904], ["C", 0.5035, 0.8391, 0.5903], ["C", 0.4982, 0.3367, 0.5907], ["C", 0.6686, 0.6705, 0.5902], ["C", 0.8341, 0.0063, 0.5902], ["C", 0.6681, 0.1742, 0.5903], ["C", 0.8359, 0.5046, 0.5903], ["C", 0.0044, 0.8369, 0.5906], ["C", 0.0001, 0.3369, 0.5911], ["Si", 0.1673, 0.6667, 0.5495], ["Si", 0.3326, 0.9999, 0.5498], ["Si", 0.1672, 0.1677, 0.5487], ["Si", 0.3345, 0.5017, 0.5489], ["Si", 0.5004, 0.8341, 0.5488], ["Si", 0.4994, 0.3337, 0.5493], ["Si", 0.6664, 0.6666, 0.5486], ["Si", 0.8331, 0.0014, 0.5486], ["Si", 0.6666, 0.168, 0.549], ["Si", 0.8337, 0.5004, 0.5489], ["Si", 0.0016, 0.8338, 0.5488], ["Si", 0.9995, 0.3338, 0.5491], ["C", 0.1667, 0.5, 0.5349], ["C", 0.3333, 0.8333, 0.5349], ["C", 0.1667, 1.0, 0.5349], ["C", 0.3333, 0.3333, 0.5349], ["C", 0.5, 0.6667, 0.5349], ["C", 0.5, 0.1667, 0.5349], ["C", 0.6667, 0.5, 0.5349], ["C", 0.8333, 0.8333, 0.5349], ["C", 0.6667, 1.0, 0.5349], ["C", 0.8333, 0.3333, 0.5349], ["C", 0.0, 0.6667, 0.5349], ["C", 0.0, 0.1667, 0.5349], ["Si", 0.1667, 0.5, 0.4932], ["Si", 0.3333, 0.8333, 0.4932], ["Si", 0.1667, 1.0, 0.4932], ["Si", 0.3333, 0.3333, 0.4932], ["Si", 0.5, 0.6667, 0.4932], ["Si", 0.5, 0.1667, 0.4932], ["Si", 0.6667, 0.5, 0.4932], ["Si", 0.8333, 0.8333, 0.4932], ["Si", 0.6667, 1.0, 0.4932], ["Si", 0.8333, 0.3333, 0.4932], ["Si", 0.0, 0.6667, 0.4932], ["Si", 0.0, 0.1667, 0.4932], ["C", 0.1667, 0.6667, 0.4793], ["C", 0.3333, 0.0, 0.4793], ["C", 0.1667, 0.1667, 0.4793], ["C", 0.3333, 0.5, 0.4793], ["C", 0.5, 0.8333, 0.4793], ["C", 0.5, 0.3333, 0.4793], ["C", 0.6667, 0.6667, 0.4793], ["C", 0.8333, 0.0, 0.4793], ["C", 0.6667, 0.1667, 0.4793], ["C", 0.8333, 0.5, 0.4793], ["C", 0.0, 0.8333, 0.4793], ["C", 0.0, 0.3333, 0.4793], ["Si", 0.1667, 0.6667, 0.4376], ["Si", 0.3333, 0.0, 0.4376], ["Si", 0.1667, 0.1667, 0.4376], ["Si", 0.3333, 0.5, 0.4376], ["Si", 0.5, 0.8333, 0.4376], ["Si", 0.5, 0.3333, 0.4376], ["Si", 0.6667, 0.6667, 0.4376], ["Si", 0.8333, 0.0, 0.4376], ["Si", 0.6667, 0.1667, 0.4376], ["Si", 0.8333, 0.5, 0.4376], ["Si", 0.0, 0.8333, 0.4376], ["Si", 0.0, 0.3333, 0.4376], ["C", 1.0, 0.5, 0.4239], ["C", 0.1667, 0.8333, 0.4239], ["C", 0.0, 0.0, 0.4239], ["C", 0.1667, 0.3333, 0.4239], ["C", 0.3333, 0.6667, 0.4239], ["C", 0.3333, 0.1667, 0.4239], ["C", 0.5, 0.5, 0.4239], ["C", 0.6667, 0.8333, 0.4239], ["C", 0.5, 1.0, 0.4239], ["C", 0.6667, 0.3333, 0.4239], ["C", 0.8333, 0.6667, 0.4239], ["C", 0.8333, 0.1667, 0.4239], ["Si", 1.0, 0.5, 0.3821], ["Si", 0.1667, 0.8333, 0.3821], ["Si", 0.0, 0.0, 0.3821], ["Si", 0.1667, 0.3333, 0.3821], ["Si", 0.3333, 0.6667, 0.3821], ["Si", 0.3333, 0.1667, 0.3821], ["Si", 0.5, 0.5, 0.3821], ["Si", 0.6667, 0.8333, 0.3821], ["Si", 0.5, 1.0, 0.3821], ["Si", 0.6667, 0.3333, 0.3821], ["Si", 0.8333, 0.6667, 0.3821], ["Si", 0.8333, 0.1667, 0.3821], ["C", 0.1667, 0.6667, 0.3682], ["C", 0.3333, 0.0, 0.3682], ["C", 0.1667, 0.1667, 0.3682], ["C", 0.3333, 0.5, 0.3682], ["C", 0.5, 0.8333, 0.3682], ["C", 0.5, 0.3333, 0.3682], ["C", 0.6667, 0.6667, 0.3682], ["C", 0.8333, 0.0, 0.3682], ["C", 0.6667, 0.1667, 0.3682], ["C", 0.8333, 0.5, 0.3682], ["C", 0.0, 0.8333, 0.3682], ["C", 0.0, 0.3333, 0.3682], ["H", 0.1667, 0.6667, 0.3446], ["H", 0.3333, 0.0, 0.3446], ["H", 0.1667, 0.1667, 0.3446], ["H", 0.3333, 0.5, 0.3446], ["H", 0.5, 0.8333, 0.3446], ["H", 0.5, 0.3333, 0.3446], ["H", 0.6667, 0.6667, 0.3446], ["H", 0.8333, 0.0, 0.3446], ["H", 0.6667, 0.1667, 0.3446], ["H", 0.8333, 0.5, 0.3446], ["H", 0.0, 0.8333, 0.3446], ["H", 0.0, 0.3333, 0.3446], ["Si", 0.9982, 0.4962, 0.001], ["Si", 0.1693, 0.8378, 0.9985], ["Si", 0.0069, 0.0035, 0.9982], ["Si", 0.1647, 0.3352, 0.9977], ["Si", 0.3363, 0.6673, 1.0], ["Si", 0.3357, 0.1688, 0.0008], ["Si", 0.4989, 0.4988, 0.0012], ["Si", 0.6723, 0.8316, 0.0019], ["Si", 0.5037, 0.0014, 1.0], ["Si", 0.6687, 0.3369, 0.999], ["Si", 0.8374, 0.6678, 0.0021], ["Si", 0.8298, 0.1627, 0.0012], ["C", 0.1671, 0.6671, 0.0126], ["C", 0.3368, 0.0019, 0.0137], ["C", 0.169, 0.1697, 0.0129], ["C", 0.3325, 0.4996, 0.0137], ["C", 0.5045, 0.8344, 0.0138], ["C", 0.5013, 0.3334, 0.0142], ["C", 0.668, 0.6644, 0.0147], ["C", 0.8371, 0.9991, 0.0137], ["C", 0.6661, 0.1681, 0.0137], ["C", 0.8348, 0.5006, 0.0145], ["C", 0.003, 0.8357, 0.014], ["C", 0.998, 0.3304, 0.0142], ["Si", 0.1666, 0.6668, 0.0549], ["Si", 0.3339, 0.0004, 0.0554], ["Si", 0.1668, 0.1673, 0.0549], ["Si", 0.3325, 0.4994, 0.0553], ["Si", 0.5007, 0.8335, 0.0556], ["Si", 0.5, 0.3329, 0.0556], ["Si", 0.6667, 0.6662, 0.0562], ["Si", 0.8345, 0.9999, 0.0555], ["Si", 0.6661, 0.1671, 0.0554], ["Si", 0.8335, 0.4999, 0.0559], ["Si", 0.0011, 0.8341, 0.0554], ["Si", 0.0, 0.3329, 0.0555], ["C", 0.1667, 0.5, 0.0693], ["C", 0.3333, 0.8333, 0.0693], ["C", 0.1667, 1.0, 0.0693], ["C", 0.3333, 0.3333, 0.0693], ["C", 0.5, 0.6667, 0.0693], ["C", 0.5, 0.1667, 0.0693], ["C", 0.6667, 0.5, 0.0693], ["C", 0.8333, 0.8333, 0.0693], ["C", 0.6667, 1.0, 0.0693], ["C", 0.8333, 0.3333, 0.0693], ["C", 0.0, 0.6667, 0.0693], ["C", 0.0, 0.1667, 0.0693], ["Si", 0.1667, 0.5, 0.111], ["Si", 0.3333, 0.8333, 0.111], ["Si", 0.1667, 1.0, 0.111], ["Si", 0.3333, 0.3333, 0.111], ["Si", 0.5, 0.6667, 0.111], ["Si", 0.5, 0.1667, 0.111], ["Si", 0.6667, 0.5, 0.111], ["Si", 0.8333, 0.8333, 0.111], ["Si", 0.6667, 1.0, 0.111], ["Si", 0.8333, 0.3333, 0.111], ["Si", 0.0, 0.6667, 0.111], ["Si", 0.0, 0.1667, 0.111], ["C", 0.1667, 0.6667, 0.1249], ["C", 0.3333, 0.0, 0.1249], ["C", 0.1667, 0.1667, 0.1249], ["C", 0.3333, 0.5, 0.1249], ["C", 0.5, 0.8333, 0.1249], ["C", 0.5, 0.3333, 0.1249], ["C", 0.6667, 0.6667, 0.1249], ["C", 0.8333, 0.0, 0.1249], ["C", 0.6667, 0.1667, 0.1249], ["C", 0.8333, 0.5, 0.1249], ["C", 0.0, 0.8333, 0.1249], ["C", 0.0, 0.3333, 0.1249], ["Si", 0.1667, 0.6667, 0.1665], ["Si", 0.3333, 0.0, 0.1665], ["Si", 0.1667, 0.1667, 0.1665], ["Si", 0.3333, 0.5, 0.1665], ["Si", 0.5, 0.8333, 0.1665], ["Si", 0.5, 0.3333, 0.1665], ["Si", 0.6667, 0.6667, 0.1665], ["Si", 0.8333, 0.0, 0.1665], ["Si", 0.6667, 0.1667, 0.1665], ["Si", 0.8333, 0.5, 0.1665], ["Si", 0.0, 0.8333, 0.1665], ["Si", 0.0, 0.3333, 0.1665], ["C", 1.0, 0.5, 0.1803], ["C", 0.1667, 0.8333, 0.1803], ["C", 0.0, 0.0, 0.1803], ["C", 0.1667, 0.3333, 0.1803], ["C", 0.3333, 0.6667, 0.1803], ["C", 0.3333, 0.1667, 0.1803], ["C", 0.5, 0.5, 0.1803], ["C", 0.6667, 0.8333, 0.1803], ["C", 0.5, 1.0, 0.1803], ["C", 0.6667, 0.3333, 0.1803], ["C", 0.8333, 0.6667, 0.1803], ["C", 0.8333, 0.1667, 0.1803], ["Si", 1.0, 0.5, 0.222], ["Si", 0.1667, 0.8333, 0.222], ["Si", 0.0, 0.0, 0.222], ["Si", 0.1667, 0.3333, 0.222], ["Si", 0.3333, 0.6667, 0.222], ["Si", 0.3333, 0.1667, 0.222], ["Si", 0.5, 0.5, 0.222], ["Si", 0.6667, 0.8333, 0.222], ["Si", 0.5, 1.0, 0.222], ["Si", 0.6667, 0.3333, 0.222], ["Si", 0.8333, 0.6667, 0.222], ["Si", 0.8333, 0.1667, 0.222], ["C", 0.1667, 0.6667, 0.236], ["C", 0.3333, 0.0, 0.236], ["C", 0.1667, 0.1667, 0.236], ["C", 0.3333, 0.5, 0.236], ["C", 0.5, 0.8333, 0.236], ["C", 0.5, 0.3333, 0.236], ["C", 0.6667, 0.6667, 0.236], ["C", 0.8333, 0.0, 0.236], ["C", 0.6667, 0.1667, 0.236], ["C", 0.8333, 0.5, 0.236], ["C", 0.0, 0.8333, 0.236], ["C", 0.0, 0.3333, 0.236], ["H", 0.1667, 0.6667, 0.2595], ["H", 0.3333, 0.0, 0.2595], ["H", 0.1667, 0.1667, 0.2595], ["H", 0.3333, 0.5, 0.2595], ["H", 0.5, 0.8333, 0.2595], ["H", 0.5, 0.3333, 0.2595], ["H", 0.6667, 0.6667, 0.2595], ["H", 0.8333, 0.0, 0.2595], ["H", 0.6667, 0.1667, 0.2595], ["H", 0.8333, 0.5, 0.2595], ["H", 0.0, 0.8333, 0.2595], ["H", 0.0, 0.3333, 0.2595], ["Al", 0.4744, 0.4919, 0.8883], ["N", 0.4616, 0.2517, 0.7576], ["N", 0.6977, 0.6742, 0.6876], ["Al", 0.8485, 0.8504, 0.6561], ["Al", 0.4384, 0.7589, 0.8882], ["Al", 0.5735, 0.2577, 0.8891], ["Ta", 0.9083, 0.3456, 0.881], ["O", 0.023, 0.1325, 0.8005], ["O", 0.0316, 0.8754, 0.7909], ["N", 0.1453, 0.27, 0.6928], ["Ta", 0.9346, 0.9647, 0.7747], ["N", 0.147, 0.3469, 0.9608], ["O", 0.646, 0.5536, 0.8716], ["O", 0.5973, 0.8988, 0.6896], ["Ta", 0.5318, 0.6797, 0.6717], ["N", 0.1896, 0.8614, 0.9614], ["O", 0.4417, 0.8042, 0.7984], ["Ta", 0.9936, 0.2779, 0.8159], ["O", 0.9885, 0.4973, 0.6423], ["N", 0.9042, 0.5706, 0.9085], ["Al", 0.495, 0.9127, 0.721], ["Al", 0.345, 0.269, 0.729], ["O", 0.7947, 0.4195, 0.75], ["Al", 0.3055, 0.4727, 0.8445], ["N", 0.6695, 0.3572, 0.9614], ["O", 0.9463, 0.748, 0.8508], ["Al", 0.5011, 0.3432, 0.9485], ["Al", 0.1855, 0.018, 0.9439], ["O", 0.5071, 0.9892, 0.963], ["N", 0.2849, 0.7896, 0.9068], ["Al", 0.3892, 0.8893, 0.8252], ["O", 0.3221, 0.3448, 0.8669], ["O", 0.9857, 0.0745, 0.7411], ["Al", 0.443, 0.0779, 0.7666], ["N", 0.5103, 0.0077, 0.6423], ["Al", 0.528, 0.7274, 0.9417], ["O", 0.6477, 0.3821, 0.8094], ["O", 0.3745, 0.5657, 0.6959], ["O", 0.8419, 0.5132, 0.6842], ["O", 0.5318, 0.1063, 0.9116], ["O", 0.4302, 0.149, 0.8651], ["Al", 0.9875, 0.4786, 0.7621], ["Al", 0.3497, 0.8561, 0.6566], ["O", 0.4971, 0.7687, 0.7439], ["O", 0.3418, 0.179, 0.963], ["O", 0.1677, 0.803, 0.6444], ["O", 0.9267, 0.9262, 0.6909], ["Al", 0.0848, 0.8706, 0.827], ["O", 0.684, 0.8397, 0.6404], ["N", 0.631, 0.0833, 0.7472], ["O", 0.9658, 0.4738, 0.8009], ["N", 0.1829, 0.463, 0.8184], ["O", 0.8417, 0.6697, 0.9646], ["Al", 0.6951, 0.5208, 0.6625], ["Al", 0.7811, 0.2532, 0.729], ["O", 0.2172, 0.0715, 0.7192], ["Al", 0.97, 0.312, 0.9447], ["O", 0.2391, 0.048, 0.9054], ["O", 0.4326, 0.6291, 0.8608], ["N", 0.5051, 0.5178, 0.644], ["Al", 0.8688, 0.7592, 0.7098], ["Al", 0.2208, 0.9035, 0.7178], ["Ta", 0.3231, 0.33, 0.6637], ["O", 0.1749, 0.5884, 0.7563], ["O", 0.7483, 0.2156, 0.691], ["Al", 0.0324, 0.6282, 0.6756], ["O", 0.9703, 0.3348, 0.7387], ["Al", 0.1052, 0.6311, 0.9001], ["N", 0.4928, 0.0653, 0.8064], ["Al", 0.8188, 0.3537, 0.661], ["Al", 0.2661, 0.1516, 0.8701], ["O", 0.6874, 0.8157, 0.9646], ["Al", 0.8553, 0.835, 0.9479], ["Al", 0.6445, 0.2293, 0.8248], ["O", 0.9888, 0.9958, 0.6382], ["O", 0.5789, 0.8818, 0.9177], ["Ta", 0.6453, 0.0132, 0.7865], ["N", 0.6723, 0.3604, 0.6422], ["O", 0.8201, 0.181, 0.6416], ["O", 0.8178, 0.1558, 0.9651], ["O", 0.4455, 0.3443, 0.6971], ["N", 0.3188, 0.1814, 0.6429], ["N", 0.3516, 0.6806, 0.962], ["N", 0.4257, 0.5878, 0.9149], ["Al", 0.3301, 0.8321, 0.9466], ["O", 0.8179, 0.7807, 0.7452], ["O", 0.4952, 0.4929, 0.965], ["Al", 0.8381, 0.5115, 0.947], ["O", 0.1899, 0.3635, 0.6387], ["O", 0.0423, 0.7645, 0.7055], ["O", 0.7177, 0.2997, 0.8628], ["O", 0.8371, 0.6856, 0.6398], ["N", 0.7343, 0.8913, 0.7862], ["O", 0.8257, 0.8016, 0.9105], ["Al", 0.0632, 0.0865, 0.7063], ["Al", 0.6405, 0.7408, 0.7583], ["N", 0.7784, 0.1842, 0.8073], ["N", 0.3306, 0.902, 0.7498], ["Ta", 0.6289, 0.4176, 0.7705], ["O", 0.9694, 0.4748, 0.9643], ["O", 0.4442, 0.8998, 0.8622], ["N", 0.8282, 0.2297, 0.9144], ["O", 0.0997, 0.4682, 0.9145], ["O", 0.5114, 0.3603, 0.9097], ["O", 0.3475, 0.8857, 0.6947], ["O", 0.0607, 0.556, 0.8637], ["Al", 0.6669, 0.0578, 0.6651], ["O", 0.1179, 0.5504, 0.6951], ["Al", 0.1089, 0.5863, 0.8255], ["Al", 0.2595, 0.5055, 0.9379], ["Al", 0.3373, 0.7432, 0.7648], ["O", 0.3673, 0.7016, 0.6427], ["O", 0.2809, 0.3812, 0.7443], ["Ta", 0.8335, 0.6722, 0.8837], ["Ta", 0.179, 0.4321, 0.7161], ["Al", 0.658, 0.0743, 0.9327], ["N", 0.0136, 0.9948, 0.9605], ["Al", 0.3734, 0.9817, 0.8897], ["N", 0.9704, 0.2457, 0.8569], ["O", 0.1564, 0.032, 0.8447], ["O", 0.1945, 0.7815, 0.824], ["O", 0.5852, 0.5645, 0.77]]}, "structure_after_r2scan": {"lattice_angstrom": [[9.228, 5.328, 0.0], [-9.228, 5.328, 0.0], [0.0, 0.0, 45.357]], "sites_fractional": [["Si", 0.9976, 0.5004, 0.6053], ["Si", 0.1649, 0.8299, 0.6059], ["Si", 0.0003, 0.0042, 0.603], ["Si", 0.1681, 0.3376, 0.6035], ["Si", 0.3387, 0.6709, 0.6049], ["Si", 0.3294, 0.1673, 0.6049], ["Si", 0.4987, 0.5012, 0.6041], ["Si", 0.6672, 0.8358, 0.6026], ["Si", 0.5036, 0.007, 0.6049], ["Si", 0.6625, 0.3372, 0.6051], ["Si", 0.8346, 0.6691, 0.6025], ["Si", 0.8296, 0.1697, 0.6044], ["C", 0.1673, 0.6654, 0.5919], ["C", 0.3308, 0.9989, 0.5917], ["C", 0.1651, 0.1693, 0.5897], ["C", 0.3353, 0.505, 0.5902], ["C", 0.5015, 0.8367, 0.5902], ["C", 0.4968, 0.3345, 0.5903], ["C", 0.6665, 0.668, 0.59], ["C", 0.8319, 0.0037, 0.5902], ["C", 0.6666, 0.1719, 0.5901], ["C", 0.8342, 0.5028, 0.5902], ["C", 0.0024, 0.8353, 0.5906], ["C", 0.9984, 0.3348, 0.5914], ["Si", 0.1667, 0.6661, 0.5493], ["Si", 0.3325, 0.9995, 0.5495], ["Si", 0.1665, 0.1671, 0.5486], ["Si", 0.334, 0.5012, 0.5487], ["Si", 0.5002, 0.8337, 0.5487], ["Si", 0.4993, 0.3334, 0.549], ["Si", 0.666, 0.6662, 0.5484], ["Si", 0.8327, 0.0011, 0.5486], ["Si", 0.6664, 0.1676, 0.5489], ["Si", 0.8336, 0.5002, 0.5488], ["Si", 0.0014, 0.8336, 0.5488], ["Si", 0.9992, 0.3334, 0.5491], ["C", 0.1667, 0.5, 0.5349], ["C", 0.3333, 0.8333, 0.5349], ["C", 0.1667, 1.0, 0.5349], ["C", 0.3333, 0.3333, 0.5349], ["C", 0.5, 0.6667, 0.5349], ["C", 0.5, 0.1667, 0.5349], ["C", 0.6667, 0.5, 0.5349], ["C", 0.8333, 0.8333, 0.5349], ["C", 0.6667, 1.0, 0.5349], ["C", 0.8333, 0.3333, 0.5349], ["C", 0.0, 0.6667, 0.5349], ["C", 0.0, 0.1667, 0.5349], ["Si", 0.1667, 0.5, 0.4932], ["Si", 0.3333, 0.8333, 0.4932], ["Si", 0.1667, 1.0, 0.4932], ["Si", 0.3333, 0.3333, 0.4932], ["Si", 0.5, 0.6667, 0.4932], ["Si", 0.5, 0.1667, 0.4932], ["Si", 0.6667, 0.5, 0.4932], ["Si", 0.8333, 0.8333, 0.4932], ["Si", 0.6667, 1.0, 0.4932], ["Si", 0.8333, 0.3333, 0.4932], ["Si", 0.0, 0.6667, 0.4932], ["Si", 0.0, 0.1667, 0.4932], ["C", 0.1667, 0.6667, 0.4793], ["C", 0.3333, 0.0, 0.4793], ["C", 0.1667, 0.1667, 0.4793], ["C", 0.3333, 0.5, 0.4793], ["C", 0.5, 0.8333, 0.4793], ["C", 0.5, 0.3333, 0.4793], ["C", 0.6667, 0.6667, 0.4793], ["C", 0.8333, 0.0, 0.4793], ["C", 0.6667, 0.1667, 0.4793], ["C", 0.8333, 0.5, 0.4793], ["C", 0.0, 0.8333, 0.4793], ["C", 0.0, 0.3333, 0.4793], ["Si", 0.1667, 0.6667, 0.4376], ["Si", 0.3333, 0.0, 0.4376], ["Si", 0.1667, 0.1667, 0.4376], ["Si", 0.3333, 0.5, 0.4376], ["Si", 0.5, 0.8333, 0.4376], ["Si", 0.5, 0.3333, 0.4376], ["Si", 0.6667, 0.6667, 0.4376], ["Si", 0.8333, 0.0, 0.4376], ["Si", 0.6667, 0.1667, 0.4376], ["Si", 0.8333, 0.5, 0.4376], ["Si", 0.0, 0.8333, 0.4376], ["Si", 0.0, 0.3333, 0.4376], ["C", 1.0, 0.5, 0.4239], ["C", 0.1667, 0.8333, 0.4239], ["C", 0.0, 0.0, 0.4239], ["C", 0.1667, 0.3333, 0.4239], ["C", 0.3333, 0.6667, 0.4239], ["C", 0.3333, 0.1667, 0.4239], ["C", 0.5, 0.5, 0.4239], ["C", 0.6667, 0.8333, 0.4239], ["C", 0.5, 1.0, 0.4239], ["C", 0.6667, 0.3333, 0.4239], ["C", 0.8333, 0.6667, 0.4239], ["C", 0.8333, 0.1667, 0.4239], ["Si", 1.0, 0.5, 0.3821], ["Si", 0.1667, 0.8333, 0.3821], ["Si", 0.0, 0.0, 0.3821], ["Si", 0.1667, 0.3333, 0.3821], ["Si", 0.3333, 0.6667, 0.3821], ["Si", 0.3333, 0.1667, 0.3821], ["Si", 0.5, 0.5, 0.3821], ["Si", 0.6667, 0.8333, 0.3821], ["Si", 0.5, 1.0, 0.3821], ["Si", 0.6667, 0.3333, 0.3821], ["Si", 0.8333, 0.6667, 0.3821], ["Si", 0.8333, 0.1667, 0.3821], ["C", 0.1667, 0.6667, 0.3682], ["C", 0.3333, 0.0, 0.3682], ["C", 0.1667, 0.1667, 0.3682], ["C", 0.3333, 0.5, 0.3682], ["C", 0.5, 0.8333, 0.3682], ["C", 0.5, 0.3333, 0.3682], ["C", 0.6667, 0.6667, 0.3682], ["C", 0.8333, 0.0, 0.3682], ["C", 0.6667, 0.1667, 0.3682], ["C", 0.8333, 0.5, 0.3682], ["C", 0.0, 0.8333, 0.3682], ["C", 0.0, 0.3333, 0.3682], ["H", 0.1667, 0.6667, 0.3446], ["H", 0.3333, 0.0, 0.3446], ["H", 0.1667, 0.1667, 0.3446], ["H", 0.3333, 0.5, 0.3446], ["H", 0.5, 0.8333, 0.3446], ["H", 0.5, 0.3333, 0.3446], ["H", 0.6667, 0.6667, 0.3446], ["H", 0.8333, 0.0, 0.3446], ["H", 0.6667, 0.1667, 0.3446], ["H", 0.8333, 0.5, 0.3446], ["H", 0.0, 0.8333, 0.3446], ["H", 0.0, 0.3333, 0.3446], ["Si", 0.9965, 0.4932, 0.0009], ["Si", 0.1682, 0.8347, 0.9982], ["Si", 0.0049, 0.0001, 0.9979], ["Si", 0.1625, 0.3315, 0.9976], ["Si", 0.3342, 0.6636, 0.9998], ["Si", 0.3336, 0.1657, 0.0007], ["Si", 0.4979, 0.497, 0.0011], ["Si", 0.6703, 0.8289, 0.0018], ["Si", 0.5022, 0.9978, 0.9998], ["Si", 0.6667, 0.3333, 0.9988], ["Si", 0.8358, 0.665, 0.002], ["Si", 0.828, 0.1593, 0.0013], ["C", 0.1656, 0.6641, 0.0124], ["C", 0.3357, 0.9994, 0.0135], ["C", 0.1674, 0.1667, 0.0129], ["C", 0.3313, 0.4969, 0.0136], ["C", 0.5025, 0.8313, 0.0137], ["C", 0.4997, 0.3311, 0.014], ["C", 0.6669, 0.6622, 0.0146], ["C", 0.8355, 0.9965, 0.0136], ["C", 0.6646, 0.1653, 0.0136], ["C", 0.8333, 0.498, 0.0143], ["C", 0.0016, 0.8329, 0.0138], ["C", 0.9965, 0.3278, 0.0141], ["Si", 0.1661, 0.6662, 0.0549], ["Si", 0.3338, 0.0, 0.0553], ["Si", 0.1664, 0.1667, 0.0549], ["Si", 0.3322, 0.4989, 0.0553], ["Si", 0.5005, 0.833, 0.0555], ["Si", 0.4997, 0.3325, 0.0556], ["Si", 0.6665, 0.6658, 0.0561], ["Si", 0.8342, 0.9993, 0.0555], ["Si", 0.6657, 0.1666, 0.0554], ["Si", 0.8332, 0.4995, 0.0558], ["Si", 0.0009, 0.8336, 0.0553], ["Si", 0.9996, 0.3323, 0.0555], ["C", 0.1667, 0.5, 0.0693], ["C", 0.3333, 0.8333, 0.0693], ["C", 0.1667, 1.0, 0.0693], ["C", 0.3333, 0.3333, 0.0693], ["C", 0.5, 0.6667, 0.0693], ["C", 0.5, 0.1667, 0.0693], ["C", 0.6667, 0.5, 0.0693], ["C", 0.8333, 0.8333, 0.0693], ["C", 0.6667, 1.0, 0.0693], ["C", 0.8333, 0.3333, 0.0693], ["C", 0.0, 0.6667, 0.0693], ["C", 0.0, 0.1667, 0.0693], ["Si", 0.1667, 0.5, 0.111], ["Si", 0.3333, 0.8333, 0.111], ["Si", 0.1667, 1.0, 0.111], ["Si", 0.3333, 0.3333, 0.111], ["Si", 0.5, 0.6667, 0.111], ["Si", 0.5, 0.1667, 0.111], ["Si", 0.6667, 0.5, 0.111], ["Si", 0.8333, 0.8333, 0.111], ["Si", 0.6667, 1.0, 0.111], ["Si", 0.8333, 0.3333, 0.111], ["Si", 0.0, 0.6667, 0.111], ["Si", 0.0, 0.1667, 0.111], ["C", 0.1667, 0.6667, 0.1249], ["C", 0.3333, 0.0, 0.1249], ["C", 0.1667, 0.1667, 0.1249], ["C", 0.3333, 0.5, 0.1249], ["C", 0.5, 0.8333, 0.1249], ["C", 0.5, 0.3333, 0.1249], ["C", 0.6667, 0.6667, 0.1249], ["C", 0.8333, 0.0, 0.1249], ["C", 0.6667, 0.1667, 0.1249], ["C", 0.8333, 0.5, 0.1249], ["C", 0.0, 0.8333, 0.1249], ["C", 0.0, 0.3333, 0.1249], ["Si", 0.1667, 0.6667, 0.1665], ["Si", 0.3333, 0.0, 0.1665], ["Si", 0.1667, 0.1667, 0.1665], ["Si", 0.3333, 0.5, 0.1665], ["Si", 0.5, 0.8333, 0.1665], ["Si", 0.5, 0.3333, 0.1665], ["Si", 0.6667, 0.6667, 0.1665], ["Si", 0.8333, 0.0, 0.1665], ["Si", 0.6667, 0.1667, 0.1665], ["Si", 0.8333, 0.5, 0.1665], ["Si", 0.0, 0.8333, 0.1665], ["Si", 0.0, 0.3333, 0.1665], ["C", 1.0, 0.5, 0.1803], ["C", 0.1667, 0.8333, 0.1803], ["C", 0.0, 0.0, 0.1803], ["C", 0.1667, 0.3333, 0.1803], ["C", 0.3333, 0.6667, 0.1803], ["C", 0.3333, 0.1667, 0.1803], ["C", 0.5, 0.5, 0.1803], ["C", 0.6667, 0.8333, 0.1803], ["C", 0.5, 1.0, 0.1803], ["C", 0.6667, 0.3333, 0.1803], ["C", 0.8333, 0.6667, 0.1803], ["C", 0.8333, 0.1667, 0.1803], ["Si", 1.0, 0.5, 0.222], ["Si", 0.1667, 0.8333, 0.222], ["Si", 0.0, 0.0, 0.222], ["Si", 0.1667, 0.3333, 0.222], ["Si", 0.3333, 0.6667, 0.222], ["Si", 0.3333, 0.1667, 0.222], ["Si", 0.5, 0.5, 0.222], ["Si", 0.6667, 0.8333, 0.222], ["Si", 0.5, 1.0, 0.222], ["Si", 0.6667, 0.3333, 0.222], ["Si", 0.8333, 0.6667, 0.222], ["Si", 0.8333, 0.1667, 0.222], ["C", 0.1667, 0.6667, 0.236], ["C", 0.3333, 0.0, 0.236], ["C", 0.1667, 0.1667, 0.236], ["C", 0.3333, 0.5, 0.236], ["C", 0.5, 0.8333, 0.236], ["C", 0.5, 0.3333, 0.236], ["C", 0.6667, 0.6667, 0.236], ["C", 0.8333, 0.0, 0.236], ["C", 0.6667, 0.1667, 0.236], ["C", 0.8333, 0.5, 0.236], ["C", 0.0, 0.8333, 0.236], ["C", 0.0, 0.3333, 0.236], ["H", 0.1667, 0.6667, 0.2595], ["H", 0.3333, 0.0, 0.2595], ["H", 0.1667, 0.1667, 0.2595], ["H", 0.3333, 0.5, 0.2595], ["H", 0.5, 0.8333, 0.2595], ["H", 0.5, 0.3333, 0.2595], ["H", 0.6667, 0.6667, 0.2595], ["H", 0.8333, 0.0, 0.2595], ["H", 0.6667, 0.1667, 0.2595], ["H", 0.8333, 0.5, 0.2595], ["H", 0.0, 0.8333, 0.2595], ["H", 0.0, 0.3333, 0.2595], ["Al", 0.4661, 0.4787, 0.8881], ["N", 0.4598, 0.2364, 0.7571], ["N", 0.6874, 0.6637, 0.6874], ["Al", 0.8439, 0.8443, 0.6558], ["Al", 0.4308, 0.7417, 0.8881], ["Al", 0.5674, 0.2443, 0.89], ["Ta", 0.9007, 0.3314, 0.8809], ["O", 0.0068, 0.1078, 0.8007], ["O", 0.0185, 0.8496, 0.7911], ["N", 0.1354, 0.2511, 0.6924], ["Ta", 0.9245, 0.9416, 0.7743], ["N", 0.1432, 0.3402, 0.9606], ["O", 0.6389, 0.5437, 0.8715], ["O", 0.5932, 0.8909, 0.6893], ["Ta", 0.5242, 0.6703, 0.6714], ["N", 0.1884, 0.8567, 0.9609], ["O", 0.4356, 0.788, 0.7977], ["Ta", 0.9797, 0.2555, 0.8159], ["O", 0.9827, 0.4934, 0.6424], ["N", 0.8973, 0.5597, 0.9082], ["Al", 0.4887, 0.8982, 0.7208], ["Al", 0.3421, 0.2548, 0.7289], ["O", 0.7879, 0.4018, 0.7503], ["Al", 0.2987, 0.4538, 0.8436], ["N", 0.6656, 0.3518, 0.9611], ["O", 0.9409, 0.7353, 0.8513], ["Al", 0.4976, 0.3392, 0.9489], ["Al", 0.1828, 0.0126, 0.9438], ["O", 0.505, 0.9823, 0.9629], ["N", 0.278, 0.7766, 0.9063], ["Al", 0.3802, 0.8697, 0.8248], ["O", 0.3165, 0.3281, 0.8664], ["O", 0.9817, 0.0533, 0.7411], ["Al", 0.4349, 0.0605, 0.7668], ["N", 0.5064, 0.0026, 0.642], ["Al", 0.5234, 0.7147, 0.9419], ["O", 0.6342, 0.3632, 0.8098], ["O", 0.3618, 0.5482, 0.6946], ["O", 0.8332, 0.5089, 0.6845], ["O", 0.5262, 0.0905, 0.9113], ["O", 0.4279, 0.1358, 0.865], ["Al", 0.9796, 0.4585, 0.7624], ["Al", 0.3458, 0.8506, 0.656], ["O", 0.4874, 0.7495, 0.7426], ["O", 0.3386, 0.1754, 0.9628], ["O", 0.1682, 0.8041, 0.6432], ["O", 0.9241, 0.9079, 0.6908], ["Al", 0.079, 0.8515, 0.8267], ["O", 0.679, 0.8326, 0.6403], ["N", 0.6231, 0.066, 0.7473], ["O", 0.9551, 0.4509, 0.8012], ["N", 0.1712, 0.4389, 0.818], ["O", 0.8393, 0.6653, 0.9643], ["Al", 0.6872, 0.5143, 0.6616], ["Al", 0.7727, 0.237, 0.7293], ["O", 0.2159, 0.0579, 0.7185], ["Al", 0.9657, 0.3055, 0.9449], ["O", 0.2332, 0.0374, 0.905], ["O", 0.4226, 0.6114, 0.8601], ["N", 0.5013, 0.5115, 0.6434], ["Al", 0.8611, 0.7368, 0.7089], ["Al", 0.2165, 0.8885, 0.7177], ["Ta", 0.3194, 0.322, 0.6633], ["O", 0.1652, 0.5727, 0.7571], ["O", 0.7414, 0.2074, 0.6912], ["Al", 0.0248, 0.613, 0.6766], ["O", 0.9608, 0.3133, 0.7396], ["Al", 0.0977, 0.6183, 0.8998], ["N", 0.4817, 0.0469, 0.8064], ["Al", 0.8117, 0.3463, 0.661], ["Al", 0.2617, 0.1355, 0.8697], ["O", 0.6845, 0.8112, 0.9644], ["Al", 0.8521, 0.83, 0.9479], ["Al", 0.6303, 0.2103, 0.8255], ["O", 0.9831, 0.9913, 0.6382], ["O", 0.5725, 0.8683, 0.9175], ["Ta", 0.6361, 0.9942, 0.7866], ["N", 0.6685, 0.3553, 0.6418], ["O", 0.8146, 0.1766, 0.6415], ["O", 0.8151, 0.1498, 0.9652], ["O", 0.4398, 0.3331, 0.697], ["N", 0.3182, 0.1787, 0.6419], ["N", 0.3481, 0.6735, 0.9617], ["N", 0.4188, 0.5776, 0.9143], ["Al", 0.3277, 0.8252, 0.9462], ["O", 0.8107, 0.7589, 0.7446], ["O", 0.4956, 0.4926, 0.9646], ["Al", 0.8339, 0.5055, 0.9472], ["O", 0.1888, 0.3581, 0.6388], ["O", 0.0402, 0.7503, 0.7053], ["O", 0.7101, 0.2861, 0.8633], ["O", 0.8308, 0.6801, 0.6396], ["N", 0.7226, 0.8712, 0.7841], ["O", 0.8201, 0.7922, 0.9105], ["Al", 0.0595, 0.0681, 0.7062], ["Al", 0.6314, 0.7207, 0.7565], ["N", 0.7661, 0.1668, 0.8075], ["N", 0.3255, 0.8861, 0.7493], ["Ta", 0.6229, 0.4027, 0.7709], ["O", 0.9656, 0.4692, 0.9641], ["O", 0.4378, 0.8824, 0.8617], ["N", 0.823, 0.2198, 0.9149], ["O", 0.0935, 0.4576, 0.9145], ["O", 0.5055, 0.3492, 0.9098], ["O", 0.3416, 0.8703, 0.6943], ["O", 0.0537, 0.5379, 0.8636], ["Al", 0.6614, 0.0509, 0.6648], ["O", 0.1008, 0.5255, 0.6958], ["Al", 0.1004, 0.5639, 0.8253], ["Al", 0.2543, 0.4982, 0.938], ["Al", 0.3299, 0.7261, 0.7642], ["O", 0.3624, 0.6957, 0.6422], ["O", 0.272, 0.3617, 0.7441], ["Ta", 0.8258, 0.6622, 0.8838], ["Ta", 0.1702, 0.4116, 0.7157], ["Al", 0.6537, 0.0617, 0.9328], ["N", 0.0111, 0.9903, 0.96], ["Al", 0.3697, 0.967, 0.889], ["N", 0.9528, 0.2252, 0.8569], ["O", 0.1601, 0.0158, 0.8434], ["O", 0.1856, 0.7592, 0.8233], ["O", 0.5732, 0.5449, 0.7688]]}, "definitions": "The barrier for holes is the channel's valence edge less the insulator's, and that for electrons is the insulator's conduction edge less the channel's. By our own rule, the glass's valence edge passes over one filled level for every 20 anions, which in oxides usually puts it 0.2 to 0.7 eV under the highest, and with nitrogen can put it further. Its conduction edge passes over up to as many empty levels that are spread over fewer than ten atoms.", "run_times": ["r²SCAN and HSE06 on the channel's crystal (8 atoms): 8 s on 16 vCPUs (Intel Xeon).", "melt, quench and vibrations of the glass with PET-MAD, 6 runs (124 atoms): 1,447 to 2,969 s each on 4 vCPUs (AMD EPYC, Intel Xeon).", "r²SCAN relaxation of the glass in the DFT code, 6 runs (124 atoms): 141 to 266 s each on 16 vCPUs (AMD EPYC, Intel Xeon).", "levels of the glass in the DFT code, once with HSE06 and twice with dielectric-dependent PBE0, 6 runs (124 atoms): 169 to 271 s each on 16 vCPUs (AMD EPYC).", "melt and quench of the insulator on the channel with PET-MAD, 10 runs (290 atoms): 763 to 2,553 s each on 16 vCPUs (AMD EPYC, Intel Xeon).", "r²SCAN relaxation of the stack in the DFT code, 10 runs (386 atoms): 167 to 504 s each on 16 vCPUs (AMD EPYC, Intel Xeon)."]}